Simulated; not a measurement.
{"formula": "AgCuScF6", "space_group": "C2/c", "property": "effective masses", "method": {"name": "r²SCAN without spin–orbit coupling or phonons, as the bare bands' conductivity masses, averaged over each edge's carriers at 300 K", "program": "The DFT code and BoltzTraP2 26.3.1"}, "notes": ["A carrier's mass is the harmonic mean over directions.", "The distance to the next band is the least at one k-point, among the states within 0.1 eV of the edge.", "The moments are held in their order, which a real crystal may have lost at 300 K. Another order, even of nearly the same energy, can halve or double a heavy mass.", "Values are capped at 50 mₑ. A heavier mass is only rough, and the interpolation's noise can make it far too light.", "Coordinates of k are in the reciprocal axes of the conventional cell.", "The remaining notes are on the crystal's structure and ground state.", "r²SCAN can choose the wrong magnetic order, or give one to a crystal that really has none."], "caution": "Some of these results are doubtful; see the notes after them.", "values": {"electron_mass_mₑ": "over 50", "electron_masses_by_direction_mₑ": {"along b": 41, "along a": "over 50", "along c": "over 50"}, "electron_density_of_states_mass_mₑ": 27, "effective_density_of_conduction_states_at_300_K_per_cm3": 3.5e+21, "conduction_bottom_at": "near k = (0.29, 1, −0.33)", "distance_to_the_next_conduction_band_of_its_spin_eV": 2.15, "hole_mass_mₑ": 16, "hole_masses_by_direction_mₑ": {"at 12° from [10−1]": 8.6, "along b": 26, "at 20° from [101]": 29}, "hole_density_of_states_mass_mₑ": 14, "effective_density_of_valence_states_at_300_K_per_cm3": 1.2e+21, "valence_top_at": "Γ", "distance_to_the_next_valence_band_of_its_spin_eV": 0.0}, "structure": {"cell": {"a": 5.603, "b": 9.138, "c": 10.1, "beta": 91.35}, "sites": [["Ag", "4a", 0, 0, 0], ["Cu", "4e", 0, 0.3321, 0.25], ["Sc", "4e", 0, 0.6704, 0.25], ["F", "8f", 0.1294, 0.491, 0.3542], ["F", "8f", 0.1575, 0.1879, 0.8695], ["F", "8f", 0.1822, 0.1855, 0.3462]], "relaxed_in": "r²SCAN", "starting_structure": "a calculated one from the Alexandria database"}, "ground_state": {"method": "r²SCAN", "program": "dft", "energy_above_hull_meV_per_atom": 60, "magnetic_order": "antiferromagnetic", "kind_of_order_is_decided_in_this_method": false}, "notes_on_the_results": {"notes": ["Electrons, whose edge lies at a point near k = (0.29, 1, −0.33): 41.2 mₑ along b, 53 along a and 4100 along c, with a harmonic mean of 69. Their density-of-states mass, with all bands and valleys, is 27.0 mₑ. At the edge's own wavevector, the next band of its spin lies 3.48 eV higher. Among the states within 0.1 eV of the edge, that vertical distance falls to about 2.15 eV.", "HSE06 puts the conduction bottom at zone-boundary point k = (0, 1, 0), so the electrons' masses may differ from these.", "HSE06 puts the valence top at zone-boundary point k = (0, 1, 0), so the holes' masses may differ from these.", "The gap of these bands, 1.06 eV, is well under HSE06's, 3.48, but HSE06 can overstate the gaps of such compounds, so either may be the nearer.", "The remaining notes are on the crystal's structure and ground state.", "The crystal's relaxation began in space group P-31c with 18 atoms in the primitive cell, and didn't keep that symmetry.", "The magnetic order is undecided, since the lowest states are too close to rank with confidence.", "The gap depends on the order: in r²SCAN and on the same k-points, another state, with a net moment of 1.0 μB per formula unit, has a gap that is 0.08 eV narrower.", "Against the structure on which the magnetic orders were first compared, the lowest one's relaxation strains the crystal by up to 4.1% and shifts atoms by up to 0.18 Å.", "Without a U, the gap in r²SCAN of a compound with moments on an open d shell can be several times too narrow."], "on_the_method": {"known_error": "We have no test on magnets or on bands as narrow as its electrons' and holes', whose masses depend strongly on the functional, and whose real carriers often hop as small polarons."}}, "run_times": {"this_property": ["r²SCAN single point with band energies, 5 runs (18 atoms, 180 k-points, spin-polarised): from 47 s (bands at 2 k-points) to 1.8 min (bands at 320 k-points) on 16 vCPUs (AMD EPYC), summing to 6.5 min.", "BoltzTraP2, band interpolation and Boltzmann transport (18 atoms, 10 bands, 353 irreducible k-points): 7 s on 4 vCPUs (AMD EPYC).", "Together these used 1.7 vCPU-hours."]}}